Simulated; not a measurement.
{"formula": "Cu2(PO4)F", "space_group": "C2/c", "property": "barrier to an ion's migration", "of": {"ion": "Cu", "charge": 2, "mechanism": "vacancy", "path": "the easiest"}, "method": {"name": "r²SCAN in a supercell, on paths from nudged elastic bands in the learned potential PET-OMat", "program": "The DFT code, with UPET 0.3.1 and ASE 3.30 for the paths", "known_error": "For doubly charged ions in magnets we have compared only two barriers with measurements, and r²SCAN+U was within the measured range for Co in CoO, and 0.4 eV above it for Ni in NiO, where half of that came from a saddle that ended in a higher electronic state."}, "notes": ["The barrier is the least energy, above the lowest form of one isolated vacancy, at which the hops that were found join into an endless path. The energy to make the vacancy, its binding to other defects, and zero-point motion are left out.", "The supercell has 128 atoms and repeats every 11.7 Å, with the crystal's lattice held. The vacancy is made by removing Cu²⁺, against a uniform background charge, so no polaron goes with it.", "The potential's own figures come from structures that the learned potential PET-OMat relaxed and DFT didn't. The potential was trained on PBE, and has no notion of charge.", "An element's sites are numbered in the order in which the structure lists them.", "The search follows a limited number of forms and hops, and can miss a lower path.", "Fixed settings of the search for hops, unless a run says otherwise: BFGS relaxes the defect's forms to 0.015 eV/Å or for 150 steps, whichever comes first. Each hop is first relaxed halfway along, in up to 5 of the roomiest ways past the atoms in between. Only hops that may bear on a barrier, and a few more, get a band, by one of those ways. Another way gets one only if its middle lies below that band's top, so a lower way can be missed. A band starts with 5 to 9 images between its ends, and has springs of 1 eV/Å² and the improved tangent. FIRE moves it to 0.3 eV/Å or for 25 steps, and then, with its top image climbing and looser limits for the others, to 0.04 eV/Å or for 80 steps. A band that passes a resting place is split there. A top image that hasn't settled is then moved on its own, by BFGS. A hop is given up if its ends relax to other places, if over 0.12 eV/Å is left on its top image, or if an atom jumps over 2.2 Å between images. In a larger cell BFGS relaxes each form and saddle to 0.01 eV/Å or for 110 steps, with a saddle kept from moving along its unstable mode, or along its band if none is found. It counts as lost there if its fastest atom's distance to one of its 4 nearest neighbours changes by over 0.3 Å. Any band still running 120 minutes into the search is stopped, and so is any relaxation at 180 minutes.", "Fixed settings of the denser bands in PET-OMat: up to 12 hops that still have no saddle, and may decide the easiest path or the barrier that was asked for, get such bands from two starts, and keep the lower. Those have 7 to 35 images between their ends, whatever number the run has set, and springs of 5 eV/Å². FIRE moves them whole for up to 250 steps, and only then do their top images climb, by BFGS. They are given up 220 minutes into the search, and in this potential the search's other two limits on time are 180 minutes longer than usual.", "Fixed settings of DFT's correction of a hop: it takes up to 10 quasi-Newton steps, which start from the potential's force constants and move no atom over 0.2 Å. They end once the next is predicted to change the energy by under 0.02 eV, or 0.06 after the last that is allowed, and that change is added. A saddle whose first forces reach 0.15 eV/Å (rms) is also tested by a step off it, if any step is left.", "The remaining notes are on the crystal's structure and ground state.", "r²SCAN can choose the wrong magnetic order, or give one to a crystal that really has none."], "caution": "Some of these results are doubtful; see the notes after them.", "values": {"barrier_eV": 0.95, "path_crosses_the_crystal": "along [201]", "hops_calculated_in_DFT": [{"between": "Cu1 and Cu2", "length_Å": 3.88, "saddle_above_the_lowest_form_eV": 0.76}, {"between": "Cu2 and Cu2", "length_Å": 3.38, "direction": "in the ac plane", "saddle_above_the_lowest_form_eV": 0.89}, {"between": "Cu1 and Cu1", "length_Å": 3.37, "saddle_above_the_lowest_form_eV": 0.95}, {"between": "Cu2 and Cu2", "length_Å": 3.28, "saddle_above_the_lowest_form_eV": 0.99}, {"between": "Cu1 and Cu2", "length_Å": 3.79, "saddle_above_the_lowest_form_eV": 1.07}, {"between": "Cu1 and Cu1", "length_Å": 3.54, "saddle_above_the_lowest_form_eV": 1.08}, {"between": "Cu1 and Cu2", "length_Å": 3.98, "saddle_above_the_lowest_form_eV": 1.27}, {"between": "Cu1 and Cu2", "length_Å": 3.21, "saddle_above_the_lowest_form_eV": 1.28}], "energy_above_the_lowest_form_eV": {"Cu1": 0.0, "Cu2": 0.08}, "neighbours_of_the_moving_ion": {"at_the_limiting_saddle": "3 O at 1.83 to 1.96 Å and 1 F at 2.55 Å", "nearest_other_atom_there": "O at 2.58 Å", "nearest_O_there_had_they_not_moved": "1.66 to 2.06 Å", "nearest_O_when_it_is_on_its_lattice_site": "3 at 1.93 to 2.04 Å"}, "by_the_learned_potential_alone": {"barrier_without_size_correction_eV": 0.83, "energies_along_the_limiting_hop_without_size_correction_eV": [0.0, 0.23, 0.62, 0.78, 0.76, 0.83, 0.5, 0.1, 0.0], "limiting_hop_bows_by_Å": 1.0}}, "structure": {"cell": {"a": 12.71, "b": 6.179, "c": 10.051, "beta": 119.2}, "sites": [["Cu", "8f", 0.0618, 0.2422, 0.0026], ["Cu", "8f", 0.1524, 0.3832, 0.3489], ["P", "8f", 0.1717, 0.1082, 0.8013], ["O", "8f", 0.0769, 0.0738, 0.6349], ["O", "8f", 0.137, 0.3046, 0.8679], ["O", "8f", 0.1824, 0.0853, 0.402], ["O", "8f", 0.2041, 0.3466, 0.1889], ["F", "8f", 0.0256, 0.3794, 0.4042]], "relaxed_in": "r²SCAN", "starting_structure": "a measured one from the Crystallography Open Database"}, "ground_state": {"method": "r²SCAN", "program": "dft", "energy_above_hull_meV_per_atom": 0, "magnetic_order": "antiferromagnetic"}, "notes_on_the_results": {"notes": ["As the potential relaxes it in this supercell, without DFT, the vacancy is lowest at Cu1. It is 0.04 eV higher at Cu2.", "The barrier isn't corrected for the strain between the defect and its periodic copies, which is often worth 0.1 eV. The potential's correction, from a cell of 256 atoms (12.4 Å), wasn't applied, since its energies shift there against each other by up to 0.22 eV, which is more than strain would explain, so the cell's size may matter more than usual. With the larger cell's energies, the potential's own barrier would go from 0.83 to 0.67 eV. No elastic band was run there, and its forms and saddles were only relaxed again, so one of them may have turned into another.", "The supercell's net moment is 1.0 μB with the vacancy at rest, and 1.0 at the saddle, where the moving Cu has 0.7. Each was started from one pattern of spins, and other states of the spins or orbitals, which weren't searched, could shift the barrier. Hops that differ only in the spins of their two sites count as one, so another of them may be lower.", "On the potential's vacancy and saddle, r²SCAN found forces of 0.17 eV/Å (rms). Relaxing them in r²SCAN moved atoms by up to 0.20 Å. That took 2 steps for the vacancy and 1 step for the saddle.", "Of 13 candidate hops, the potential has a finished band for 9. With no correction for the cell's size, it has the limiting hop's top at 0.83 eV. The lowest hop that this calculation left to the potential is one from Cu1 to Cu2, of 3.29 Å, with its top at 1.13 eV. Those with no finished band include one from Cu1 to Cu2, of 4.71 Å, whose roughly relaxed middle lies at 1.27 eV.", "Joining hops into one network in all three directions takes 0.99 eV, by a calculation that rests partly on structures which only the potential relaxed.", "For such a defect a potential can be much farther from DFT than for a simple ion in a salt. To the potential this lattice is squeezed, with a mean pressure of 4.7 GPa, which can shift its own values. PET-OMat takes no spins as input, and learned mostly from parallel ones.", "In the supercell the potential has 0.69 eV for the saddle that limits its own easiest path, and on the same structures, with no atom moved, a second potential, MACE-MPA-0, has 0.56 eV.", "The remaining notes are on the crystal's structure and ground state.", "Without a U, the gap in r²SCAN of a compound with moments on an open d shell can be several times too narrow."]}, "run_times": {"this_property": ["The learned potential PET-OMat, relaxations and nudged elastic bands for a vacancy's hops, then single points of the smaller cell in MACE-MPA-0 (127 atoms, at least 9 paths, minima and saddles relaxed again with 255 atoms): 38 min on 16 vCPUs (AMD EPYC).", "The learned potential PET-OMat, finite-difference Hessian to precondition DFT's steps, 10 runs (127 atoms): 1.8 to 2.7 min each on 4 vCPUs (AMD EPYC), summing to 23 min.", "r²SCAN single point, 43 runs (127 atoms, 1 k-point, spin-polarised, charged cell): 27 to 55 s each on 16 vCPUs (AMD EPYC), summing to 25 min.", "Together these used 18 vCPU-hours."]}}